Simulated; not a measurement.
{"formula": "La2RhGa", "space_group": "P2_1/m", "property": "relaxed structure and formation energy", "method": {"name": "r²SCAN", "program": "dft", "known_error": "On alloys and other crystals with few anions or none in our tests, it missed measured formation enthalpies by 0.05 eV per atom and volumes by 1.5% on average. Its competing phases and elements may have used any of our builds. Put on one zero, their energies agreed within 0.13 meV per atom in nine of ten, but about one magnetic run in fifty ended in another state."}, "notes": ["A learned potential took the relaxation's first steps, and DFT finished it. No distortion of lower symmetry was looked for, except any that an order of spins or orbitals brings, so the crystal may be unstable against one.", "The hull is built from a list of measured and predicted phases of these elements, in the same method. Most of those were relaxed by a learned potential and then loosely by DFT, which in a few left the potential's cell as it was.", "In our tests the cohesive energies of 22 transition metals missed by 0.4 eV per atom on average, and a compound carries its elements' errors in proportion.", "The states at the Fermi level are averaged over about 0.1 eV.", "A label such as La1 counts that element's sites, in the structure's order.", "The formation energy is relative to double hcp La, fcc Rh and α-Ga.", "Our list of phases has no other structure of this formula, so none was compared."], "structure": {"cell": {"a": 6.331, "b": 3.978, "c": 8.92, "beta": 110.98}, "sites": [["La", "2e", 0.1878, 0.25, 0.4075], ["La", "2e", 0.7228, 0.25, 0.9522], ["Rh", "2e", 0.1125, 0.25, 0.7922], ["Ga", "2e", 0.6529, 0.25, 0.2871]], "relaxed_in": "r²SCAN", "before_relaxation": {"source": "a calculated one from the Alexandria database", "space_group": "P2_1/m", "cell": {"a": 6.273, "b": 4, "c": 8.855, "beta": 109.57}, "sites": [["La", "2e", 0.1894, 0.25, 0.408], ["La", "2e", 0.7218, 0.25, 0.9494], ["Rh", "2e", 0.1103, 0.25, 0.7931], ["Ga", "2e", 0.6495, 0.25, 0.2878]]}}, "values": {"formation_energy_eV_per_atom": -0.716, "energy_above_hull_meV_per_atom": 39, "cohesive_energy_eV_per_atom": 4.75, "band_gap_eV": 0.0, "states_at_fermi_level_per_eV_per_atom": 0.74, "unenhanced_sommerfeld_coefficient_mJ_per_K2_per_mol_of_atoms": 1.74, "density_g_per_cm3": 7.13, "volume_Å3_per_atom": 26.22, "magnetic_order": "none", "dimensions_of_bonding": 3, "is_polar": false, "nearest_neighbours_Å": {"Rh–Ga": 2.72, "La–Rh": 2.88}, "neighbours": {"La1": "2 Rh at 2.88 Å, 4 Ga (1 at 3.17, 2 at 3.23 and 1 at 3.48 Å) and 7 La (2 at 3.89, 4 at 3.98 and 1 at 4.07 Å) [1 more Rh at 3.63 Å]", "La2": "4 Rh (2 at 2.92, 1 at 3.26 and 1 at 3.61 Å), 3 Ga (1 at 3.17 and 2 at 3.25 Å) and 9 La at 3.79 to 4.07 Å", "Rh": "2 Ga at 2.72 Å and 7 La at 2.88 to 3.63 Å", "Ga": "2 Rh at 2.72 Å (94° apart) and 7 La at 3.17 to 3.48 Å"}, "shortest_distances_of_other_pairs_Å": {"Rh–Rh": 3.98, "Ga–Ga": 3.98}, "lowest_mixture_of_other_formulas": [{"formula": "La5Rh3Ga2", "space_group": "I2_13", "share_of_atoms": 0.833, "formation_energy_eV_per_atom": -0.767, "structure_is_by_analogy": true}, {"formula": "LaGa", "space_group": "Cmcm", "share_of_atoms": 0.167, "formation_energy_eV_per_atom": -0.69, "structure_is_from": "the Materials Project"}], "energy_above_that_mixture_meV_per_atom": 39}, "notes_on_the_results": {"notes": ["The relaxed crystal is itself among the listed phases, one from Alexandria.", "No lower state came from starting with parallel or opposed spins."]}, "run_times": {"relaxation_and_ground_state": ["The learned potential PET-MAD, first guess at the structure, which DFT may not use (8 atoms): 10 s on 4 vCPUs (AMD EPYC).", "r²SCAN single point, 15 runs (8 atoms): from 15 s (168 k-points, light settings) to 52 s (168 k-points, spin-polarised, light settings) on 4 vCPUs (AMD EPYC), summing to 8.1 min.", "r²SCAN single point, 3 runs: from 12 s (8 atoms, 432 k-points) to 22 s (16 atoms, 84 k-points, spin-polarised, light settings) on 16 vCPUs (AMD EPYC), summing to 52 s.", "r²SCAN relaxation (8 atoms, 200 k-points, 7 steps): 17 s on 16 vCPUs (AMD EPYC).", "r²SCAN single point with band energies (8 atoms, 240 k-points, bands at 276 k-points): 11 s on 16 vCPUs (AMD EPYC).", "Together these used 54 vCPU-minutes."]}}